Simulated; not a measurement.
{"formula": "Ag5Zn8", "space_group": "I-43m", "property": "Bader charges", "method": {"name": "r²SCAN, with Bader's analysis of the density", "program": "our DFT code", "known_error": "In our tests on over 100 crystals, our DFT code's and VASP's mean charges of an element differed by 0.01 e in the median, and by about 0.3 e at most, in perchlorates, where our DFT code's match a calculation with all the electrons."}, "notes": ["Sites are numbered by element in the order of the structure's list, and are given only where an element's atoms differ by 0.05 e or more.", "A Bader charge is not an oxidation state: in a salt it's usually smaller, and in an alloy it also counts how the atoms share the space.", "Our own script averages the atoms' charges, and gives any maximum of the density on a bond between two like atoms of a non-metal or metalloid to those atoms.", "Electrons between the atoms, as in an electride, count as an atom's unless the density has a maximum there."], "values": {"mean_charges_e": {"Ag": -0.3, "Zn": 0.19}, "charges_of_unlike_sites_e": {"Ag1": -0.34, "Ag2": -0.28}, "mean_basin_volumes_Å3": {"Ag": 17.5, "Zn": 14.1}}, "structure": {"cell": {"a": 9.29}, "sites": [["Ag", "8c", 0.1796, 0.1796, 0.1796], ["Ag", "12e", 0.3537, 0, 0], ["Zn", "8c", 0.391, 0.391, 0.391], ["Zn", "24g", 0.1856, 0.1856, 0.4703]], "relaxed_in": "r²SCAN", "starting_structure": "a measured one from the Crystallography Open Database"}, "ground_state": {"method": "r²SCAN", "program": "our DFT code", "energy_above_hull_meV_per_atom": 16, "magnetic_order": "none"}, "run_times": {"this_property": ["Our DFT code, r²SCAN single point with Bader charges (26 atoms, 6×6×6 k-mesh): 66 s on 4 vCPUs (AMD EPYC)."]}}